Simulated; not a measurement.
{"formula": "Zn7V3O12(SO4)(OH)3", "space_group": "P6_3mc", "property": "refractive index and optical absorption", "method": {"name": "r²SCAN by independent particles, moved to HSE06's gap, without excitons, local fields, phonons or spin–orbit coupling", "program": "dft", "known_error": "In our tests on 54 crystals with direct gaps over 1.2 eV, it missed the refractive index measured below the gap by 3% on average, while Abbe numbers were about a quarter too high, and absorption near the edge was often only half the measured."}, "notes": ["The onsets share the error of HSE06's gap. In our tests on 35 oxides of early transition metals to which it gave over 4 eV, HSE06's gap was always wider than the measured one, mostly an edge of absorption, by 1.0 eV on average.", "The remaining notes are on the crystal's structure and ground state.", "In our tests on thirteen oxides of pentavalent V, the gap in r²SCAN was from 13% narrower than the measured one to 30% wider, and more often wider."], "values": {"refractive_index_at_long_wavelengths": 1.94, "electronic_permittivity": 3.78, "refractive_index_at_589_nm": 1.99, "refractive_index_at_589_nm_by_polarisation": {"across c": 2.0, "along c": 1.98}, "birefringence_at_long_wavelengths": 0.012, "birefringence_at_589_nm": 0.015, "abbe_number": 27, "onset_of_direct_absorption_at_1_per_μm_eV": 4.56, "onset_above_band_gap_eV": 0.22, "onset_of_direct_absorption_at_10_per_μm_eV": 4.78, "direct_absorption_at_589_nm_per_μm": 0, "efficiency_of_an_ideal_solar_cell_0.5_μm_thick_by_direct_absorption_percent": 0.0}, "structure": {"cell": {"a": 12.736, "c": 5.167}, "sites": [["Zn", "2a", 0, 0, 0], ["Zn", "12d", 0.0791, 0.4254, 0.1825], ["V", "6c", 0.151, 0.849, 0.7075], ["H", "6c", 0.4362, 0.5638, 0.7956], ["S", "2b", "1/3", "2/3", 0.4263], ["O", "2b", "1/3", "2/3", 0.7067], ["O", "6c", 0.0743, 0.9257, 0.7498], ["O", "6c", 0.1916, 0.8084, 0.9961], ["O", "6c", 0.3965, 0.6035, 0.3221], ["O", "6c", 0.473, 0.527, 0.8981], ["O", "12d", 0.0674, 0.3468, 0.5277]], "relaxed_in": "r²SCAN", "starting_structure": "a calculated one from the Materials Project"}, "ground_state": {"method": "r²SCAN", "program": "dft", "energy_above_hull_meV_per_atom": 0, "magnetic_order": "none"}, "notes_on_the_results": {"notes": ["Every transition is moved up by 1.32 eV, which makes the least direct gap 4.35 eV, as in HSE06. The band gap in HSE06 is 4.33 eV, and without phonons nothing is absorbed between the two.", "The transition across r²SCAN's least direct gap, at Γ, is forbidden or nearly so: its Kane energy 2|p|²/m is under 0.01 eV. The first transition at that point whose mean Kane energy is 1 eV or more lies 0.86 eV higher.", "Some polarisation reaches 1 per μm at 4.53 eV, and at 4.79 eV all of them do, a spread of 0.26 eV. By axis, it is first reached at 4.53 eV across c and 4.79 eV along c.", "Up to 11 eV, the mean ε₂, smoothed by 0.1 eV, has peaks of 3.5 at 5.6 eV and 4.9 at 7.3 eV."]}, "run_times": {"this_property": ["HSE06 single point with band energies (66 atoms, 16 k-points, bands at 2 k-points): 92 s on 32 vCPUs (AMD EPYC).", "r²SCAN single point with independent-particle optics (66 atoms, 54 k-points, 445 bands, k·p interpolation between the k-points): 2.1 min on 16 vCPUs (Intel Xeon).", "r²SCAN single point with independent-particle optics (66 atoms, 54 k-points, 1 k-point for the optics, 125 empty bands): 75 s on 16 vCPUs (AMD EPYC).", "Together these used 1.7 vCPU-hours."]}}